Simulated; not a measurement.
{"formula": "Y6GeP2Se3", "space_group": "C2/m", "property": "relaxed structure and formation energy", "method": {"name": "r²SCAN", "program": "dft", "known_error": "On compounds other than oxides and halides in our tests, it missed measured formation enthalpies by 0.06 eV per atom and volumes by 1.6% on average. Its competing phases and elements may have used any of our builds. Put on one zero, their energies agreed within 0.13 meV per atom in nine of ten, but about one magnetic run in fifty ended in another state."}, "notes": ["A learned potential took the relaxation's first steps, and DFT finished it. No distortion of lower symmetry was looked for, except any that an order of spins or orbitals brings, so the crystal may be unstable against one.", "The hull is built from a list of measured and predicted phases of these elements, in the same method. Most of those were relaxed by a learned potential and then loosely by DFT, which in a few left the potential's cell as it was.", "In our tests the cohesive energies of 22 transition metals missed by 0.4 eV per atom on average, and a compound carries its elements' errors in proportion.", "The states at the Fermi level are averaged over about 0.1 eV.", "A label such as Y1 counts that element's sites, in the structure's order.", "The formation energy is relative to hcp Y (ferromagnetic in r²SCAN, unlike the real metal; the moments lower that metal by about 40 meV per Y atom), diamond Ge, black P (measured enthalpies usually start from red P or else from white P, which lies higher) and trigonal Se.", "Our list of phases has no other structure of this formula, so none was compared."], "structure": {"cell": {"a": 17.815, "b": 4.061, "c": 8.188, "beta": 103.89}, "sites": [["Y", "4i", 0.1633, 0, 0.095], ["Y", "4i", 0.1714, 0, 0.5722], ["Y", "4i", 0.496, 0, 0.7573], ["Ge", "2a", 0, 0, 0], ["P", "4i", 0.3325, 0, 0.6651], ["Se", "2c", 0, 0, 0.5], ["Se", "4i", 0.3327, 0, 0.1676]], "relaxed_in": "r²SCAN", "before_relaxation": {"source": "a calculated one from the Alexandria database", "space_group": "C2/m", "cell": {"a": 17.86, "b": 4.071, "c": 8.203, "beta": 103.97}, "sites": [["Y", "4i", 0.1637, 0, 0.0959], ["Y", "4i", 0.1717, 0, 0.5718], ["Y", "4i", 0.4957, 0, 0.7565], ["Ge", "2a", 0, 0, 0], ["P", "4i", 0.3326, 0, 0.6651], ["Se", "2c", 0, 0, 0.5], ["Se", "4i", 0.3329, 0, 0.1677]]}}, "values": {"formation_energy_eV_per_atom": -1.914, "energy_above_hull_meV_per_atom": 1, "cohesive_energy_eV_per_atom": 5.49, "band_gap_eV": 0.0, "states_at_fermi_level_per_eV_per_atom": 0.29, "unenhanced_sommerfeld_coefficient_mJ_per_K2_per_mol_of_atoms": 0.69, "density_g_per_cm3": 5.23, "volume_Å3_per_atom": 23.96, "magnetic_order": "none", "dimensions_of_bonding": 3, "is_polar": false, "nearest_neighbours_Å": {"Y–P": 2.79, "Y–Ge": 2.83, "Y–Se": 2.93}, "neighbours": {"Y1": "2 P at 2.81 Å, 1 Ge at 2.83 Å and 3 Se (1 at 2.93 and 2 at 2.97 Å)", "Y2": "3 P (1 at 2.79 and 2 at 2.80 Å) and 3 Se (2 at 2.96 and 1 at 2.97 Å) [YP₃Se₃ octahedron, angles 87 to 93°]", "Y3": "1 P at 2.83 Å, 2 Ge at 2.83 Å and 3 Se (2 at 2.94 and 1 at 2.97 Å) [YPSe₃, with angles of 87, 91 and 177°]", "Ge": "6 Y at 2.83 Å [octahedron]", "P": "6 Y at 2.79 to 2.83 Å", "Se1 and Se2": "6 Y at 2.93 to 2.97 Å"}, "shortest_distances_of_other_pairs_Å": {"Y–Y": 3.87}, "lowest_mixture_of_other_formulas": [{"formula": "Y4GePSe2", "space_group": "P2/m", "share_of_atoms": 0.667, "formation_energy_eV_per_atom": -1.849, "structure_is_from": "Alexandria"}, {"formula": "Y2PSe", "space_group": "R-3m", "share_of_atoms": 0.333, "formation_energy_eV_per_atom": -2.048, "structure_is_by_analogy": true}], "energy_above_that_mixture_meV_per_atom": 1}, "notes_on_the_results": {"notes": ["Through its 2 P and 3 Se, Y1 shares edges with 8 Y, and corners with 9 Y (Y–P/Se–Y 87 to 180°). Through its 3 P and 3 Se, Y2 shares edges with 12 Y, and corners with 6 Y (Y–P/Se–Y 180°). Through its 1 P and 3 Se, Y3 shares edges with 5 Y, and corners with 10 Y (Y–P/Se–Y 87 to 180°). That count leaves out Ge.", "No lower state came from starting with parallel spins."]}, "run_times": {"relaxation_and_ground_state": ["The learned potential PET-MAD, first guess at the structure, which DFT may not use (12 atoms): 14 s on 4 vCPUs (AMD EPYC).", "r²SCAN single point, 2 runs (12 atoms): 12 s (36 k-points, spin-polarised) and 16 s (135 k-points, light settings) on 4 vCPUs (AMD EPYC).", "r²SCAN single point, 3 runs (12 atoms): from 8 s (135 k-points, spin-polarised, light settings) to 11 s (288 k-points) on 16 vCPUs (AMD EPYC), summing to 28 s.", "r²SCAN relaxation (12 atoms, 135 k-points, 4 steps): 11 s on 16 vCPUs (AMD EPYC).", "r²SCAN single point with band energies (12 atoms, 160 k-points, bands at 225 k-points): 17 s on 16 vCPUs (AMD EPYC).", "Together these used 18 vCPU-minutes."]}}